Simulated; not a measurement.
{"formula": "BaPr2Ti3O10", "space_group": "Cmcm", "property": "effective masses", "method": {"name": "r²SCAN without spin–orbit coupling or phonons, as the bare bands' conductivity masses, averaged over each edge's carriers at 300 K", "program": "Our DFT code and BoltzTraP2 26.3.1", "known_error": "We have no test with 4f electrons in the core, and in our tests against HSE06 with spin–orbit coupling, r²SCAN's mean masses were 8% off for the electrons of 12 semiconductors and 13% off for the holes of nine, which were mostly too light."}, "notes": ["A carrier's mass is the harmonic mean over directions.", "The distance to the next band is the least at one k-point, among the states within 0.1 eV of the edge.", "Real 4f levels, which are left out, can lie within the gap, and then take the place of a band edge.", "Values are capped at 50 mₑ. A heavier mass is only rough, and the interpolation's noise can make it far too light.", "Coordinates of k are in the reciprocal axes of the conventional cell.", "The remaining notes are on the crystal's structure and ground state.", "Pr is calculated as trivalent, with its 4f electrons held in the core, so their moment and levels are left out. Its PAW file is pslibrary's, regenerated with an added f projector that was set by agreement with VASP.", "Pr's filled 4f level can really lie above the anions' bands, and narrow the gap greatly.", "The gap in r²SCAN is usually too narrow, unless a real 4f level lies inside it."], "values": {"electron_mass_mₑ": 0.7, "electron_masses_by_direction_mₑ": {"along a": 0.44, "along c": 0.5, "along b": "over 50"}, "electron_density_of_states_mass_mₑ": 1.2, "effective_density_of_conduction_states_at_300_K_per_cm3": 3.5e+19, "conduction_bottom_at": "Γ", "distance_to_the_next_conduction_band_eV": 0.38, "hole_mass_mₑ": 1.9, "hole_masses_by_direction_mₑ": {"along a": 0.72, "along c": 5.8, "along b": "over 50"}, "hole_density_of_states_mass_mₑ": 3.3, "effective_density_of_valence_states_at_300_K_per_cm3": 1.5e+20, "valence_top_at": "zone-boundary point k = (0.5, 0.5, 0)", "distance_to_the_next_valence_band_eV": 0.02}, "structure": {"cell": {"a": 3.906, "b": 28.292, "c": 7.654}, "sites": [["Ba", "4c", 0, 0.2583, 0.25], ["Pr", "4c", 0, 0.4271, 0.25], ["Pr", "4c", 0, 0.5799, 0.25], ["Ti", "4a", 0, 0, 0], ["Ti", "8f", 0, 0.1468, 0.505], ["O", "4b", 0, 0.5, 0], ["O", "4c", 0, 0.1456, 0.25], ["O", "4c", 0, 0.8759, 0.25], ["O", "4c", 0, 0.9852, 0.25], ["O", "8f", 0, 0.0668, 0.0459], ["O", "8f", 0, 0.2077, 0.5443], ["O", "8f", 0, 0.3679, 0.0072]], "relaxed_in": "r²SCAN", "starting_structure": "a calculated one from the Materials Project"}, "ground_state": {"method": "r²SCAN", "program": "our DFT code", "energy_above_hull_meV_per_atom": 4, "magnetic_order_without_4f_moments": "none"}, "notes_on_the_results": {"notes": ["Electrons, whose edge lies at Γ: 0.44 mₑ along a, 0.50 along c and over 32000 along b, with a harmonic mean of 0.70. Their density-of-states mass, with all bands and valleys, is 1.24 mₑ. At the edge's own wavevector, the next band lies 0.42 eV higher. Among the states within 0.1 eV of the edge, that vertical distance falls to about 0.38 eV.", "Holes, whose edge lies at the zone-boundary point k = (0.5, 0.5, 0): 0.72 mₑ along a, 5.80 along c and over 1600 along b, with a harmonic mean of 1.93. Their density-of-states mass, with all bands and valleys, is 3.31 mₑ. At the edge's own wavevector, the next band lies 0.13 eV lower. Among the states within 0.1 eV of the edge, that vertical distance falls to about 0.02 eV."]}, "run_times": {"this_property": ["Our DFT code, r²SCAN single point with band energies, 5 runs (32 atoms, 36 k-points): from 17 s (bands at 40 k-points) to 96 s (bands at 320 k-points) on 16 vCPUs, summing to 4.0 min.", "Our DFT code, r²SCAN single point with band energies (32 atoms, 36 k-points, bands at 2 k-points): 22 s on 4 vCPUs (AMD EPYC).", "BoltzTraP2, band interpolation and Boltzmann transport (32 atoms, 11 bands, 462 irreducible k-points): 5 s on 4 vCPUs (AMD EPYC).", "Together these used 66 vCPU-minutes."]}}